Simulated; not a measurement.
{"formula": "Ca4Au5Zn2", "space_group": "P2/m", "property": "orbital make-up of the electronic states", "method": {"name": "r²SCAN, with Löwdin's projections of the states", "program": "our DFT code", "known_error": "In our tests on 61 crystals, our DFT code and VASP agreed within 0.05 eV on a centre and 1 point on a share nine times in ten, but another choice of orbitals often changes a share by 10 to 60% of itself, and typically moves a centre by 0.1 eV, or by 0.3 for an early metal's d and 0.7 for a metal's p."}, "notes": ["Our DFT code projects the states on free atoms' orbitals, made orthogonal by Löwdin's method, and our own script averages over energy, so counts and shares are approximate.", "A shell's centre is the mean energy of the middle 80% of its filled states, over all its element's atoms, and its marks are the means around their 10% and 90% points. Its count includes its share of the bonds, so a formally empty shell has one too.", "In our tests against measurement (in arXiv:1505.05245 and arXiv:2007.11150), r²SCAN put the d states of Zn and Cd 1.6 to 3.2 eV too high.", "Energies are from the Fermi level, and states are counted down to −12 eV, or −17 for Zn 3d. A shell may have gaps between its marks, so its centre is a mean and needn't be a level. Weight in a distant band can pull a mark far out, and the centre too.", "Densities of states are of both spins, and are converged to about 5%, except beside narrow peaks and in dips. Those at the Fermi level are averaged over about 0.1 eV, so beside a steep edge they take in its tail.", "The empty d shell of Ca is projected on for the shares, and not for the counts.", "The d shell of Ca is wide enough to take in part of the neighbours' states, so its weight at the Fermi level can be too high.", "These states are calculated without spin–orbit coupling, which would split Au 5d."], "caution": "Some of these results are doubtful; see the notes after them.", "values": {"filled_shells": {"Au 5d": {"electrons_per_atom": 9.8, "centre_eV": -4.79, "lower_mark_eV": -5.7, "upper_mark_eV": -3.7}, "Zn 3d": {"electrons_per_atom": 10.0, "centre_eV": -7.7, "lower_mark_eV": -8.1, "upper_mark_eV": -7.1}}, "states_at_the_fermi_level_per_eV_per_atom": 0.38, "mean_states_per_eV_per_atom_in_ranges_from_the_fermi_level": {"−1.5 to 0 eV": 0.29, "−0.3 to 0 eV": 0.39, "0 to 0.3 eV": 0.47, "0 to 1.5 eV": 0.54}, "shares_at_the_fermi_level_percent": {"Ca 3d": 33, "Au 5d": 4, "the rest": 62}, "states_at_the_fermi_level_per_eV_per_atom_of_its_element": {"Ca 3d": 0.35, "Au 5d": 0.038, "Zn 3d": 0.005}}, "structure": {"cell": {"a": 7.399, "b": 4.01, "c": 8.441, "beta": 90.99}, "sites": [["Ca", "2m", 0.2248, 0, 0.372], ["Ca", "2m", 0.2735, 0, 0.8742], ["Au", "1b", 0, 0.5, 0], ["Au", "2n", 0.0853, 0.5, 0.6515], ["Au", "2n", 0.3701, 0.5, 0.1279], ["Zn", "2n", 0.4272, 0.5, 0.6271]], "relaxed_in": "r²SCAN", "starting_structure": "a calculated one from the Alexandria database"}, "ground_state": {"method": "r²SCAN", "program": "our DFT code", "energy_above_hull_meV_per_atom": 70, "magnetic_order": "none"}, "notes_on_the_results": {"notes": ["Within 1.5 eV of the Fermi level the density of states, per eV and atom and averaged over about 0.1 eV, is highest (0.64) at +1.00 eV. Within 1.5 eV of the Fermi level it is lowest (0.22) at −1.40 eV.", "The rest of the states lies in shells that aren't named, such as most elements' outer s, or in no orbital, as between the atoms. At the Fermi level it is so large that the named shells are a poor description. Most metals' empty p shells aren't projected on, so their neighbours' counts and shares take in part of that weight."]}, "run_times": {"this_property": ["Our DFT code, r²SCAN single point with density of states, 2 runs (11 atoms, 225 k-points, 1,152-point k-mesh for the density of states): 38 to 72 s each on 16 vCPUs.", "Of these, the runs added for the analysis of the shells (methods run: r²SCAN) used 10 vCPU-minutes.", "Of these, the runs added for the analysis of the Fermi level (methods run: r²SCAN) used 19 vCPU-minutes.", "A calculation may also rest on runs that weren't added for it."]}}